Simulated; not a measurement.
{"formula": "SmRe2", "space_group": "P6_3/mmc", "property": "electric field gradients and quadrupole couplings", "method": {"name": "r²SCAN", "program": "our DFT code", "known_error": "In our tests on 74 crystals, 83 quadrupole couplings of various elements lay typically 10% from the measured ones, and within 25% four times in five, though small ones can be far off."}, "notes": ["The gradients are for atoms at rest. Vzz is the tensor's principal value of largest size. A coupling is the size of eQVzz/h, for the isotope's tabulated quadrupole moment Q (Stone, IAEA, INDC(NDS)-0833, 2021). A site's number counts its element's sites in the structure's order. The gradients are calculated with harder PAW data than usual, which can change the gradients at elements other than Re by about a tenth.", "Spin–orbit coupling is left out, which can move the gradients at and beside Re. In our tests it moved some heavy elements' by next to nothing, and Bi's in Bi₂Se₃ by over half.", "In our tests on five metals of lanthanides with 4f in the core, each relaxed in both codes, our DFT code's and VASP's gradients at atoms other than the lanthanide and Pt differed by up to a quarter, and small ones and their asymmetries by more.", "Any hyperfine field from the 4f moments of Sm is left out.", "The remaining notes are on the crystal's structure and ground state.", "Sm is calculated as trivalent, with its 4f electrons held in the core, so their moment and levels are left out. Its PAW file is pslibrary's, regenerated with an added f projector that was set by agreement with VASP.", "The ground state's values with spin–orbit coupling are our DFT code's without it, plus the changes that VASP finds in r²SCAN, since our DFT code can't add it with our PAW files that hold 4f electrons in the core."], "structure": {"cell": {"a": 5.454, "c": 8.874}, "sites": [["Sm", "4f", "1/3", "2/3", 0.0619], ["Re", "2a", 0, 0, 0], ["Re", "6h", 0.8299, 0.6598, 0.25]], "relaxed_in": "r²SCAN", "starting_structure": "a calculated one from the Materials Project"}, "values": {"sites": {"Sm": {"Vzz_1e21_V_per_m2": null}, "Re1": {"Vzz_1e21_V_per_m2": -29.3, "asymmetry": 0.0, "Vzz_axis": "along c", "isotope": "187Re", "quadrupole_coupling_size_MHz": 1374, "highest_NQR_line_MHz": 412}, "Re2": {"Vzz_1e21_V_per_m2": -21.4, "asymmetry": 0.27, "Vzz_axis": "at right angles to c", "isotope": "187Re", "quadrupole_coupling_size_MHz": 1005, "highest_NQR_line_MHz": 298}}}, "ground_state": {"method": "r²SCAN", "program": "our DFT code", "energy_above_hull_meV_per_atom": 0, "magnetic_order_without_4f_moments": "none"}, "notes_on_the_results": {"notes": ["In 10²¹ V/m², Vzz comes out as +2.84 (asymmetry 0.00) at Sm. That isn't given as a value, since the 4f electrons are frozen as a round shell, which leaves out their own gradient.", "By Löwdin's projections, Re1's d orbitals hold 5.95 electrons, and dxy + dx²−y² − (dxz + dyz)/2 − dz² is +0.14, with z along the axis of Vzz; Re2's d orbitals hold 5.94 electrons, and dxy + dx²−y² − (dxz + dyz)/2 − dz² is +0.16, with z along the axis of Vzz. These counts move charge from anions to cations, so they compare only between sites with like neighbours, and to about 0.03 electron. A positive imbalance makes Vzz more positive, but uneven p orbitals, which aren't counted, often outweigh it."]}, "run_times": {"this_property": ["Our DFT code, r²SCAN single point with electric field gradients (12 atoms, 1,008 k-points, 800 eV cutoff): 33 s on 16 vCPUs (AMD EPYC).", "Our DFT code, r²SCAN single point with electric field gradients (12 atoms, 486 k-points, 800 eV cutoff): 66 s on 4 vCPUs (AMD EPYC).", "Our DFT code, r²SCAN single point (12 atoms, 486 k-points): 27 s on 4 vCPUs (AMD EPYC).", "Together these used 15 vCPU-minutes."]}}